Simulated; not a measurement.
{"formula": "ZnPd2PtO6", "space_group": "Cmmm", "property": "plasma frequency and Fermi velocity", "method": {"name": "r²SCAN", "program": "The DFT code and BoltzTraP2 26.3.1", "known_error": "In our tests on 28 metals, its plasma frequencies missed the measured ones by 13% in the median and were mostly too high, most of all in the magnets Fe and FeSn, at 1.7 and 2.6 times the measured."}, "notes": ["BoltzTraP2 interpolated the bands from 1991 irreducible k-points. The sums over the Fermi surface are at 300 K, without spin–orbit coupling. The plasma frequency is Drude's, unscreened. All electrons are taken to have one mean free path λ, which isn't calculated. Correlations that make electrons heavier are left out."], "caution": "Some of these results are doubtful; see the notes after them.", "values": {"plasma_frequency_eV": 0.51, "rms_fermi_velocity_1e5_m_per_s": 1.51, "resistivity_times_mean_free_path_1e-16_ohm_m2": 335, "lowest_plasma_frequency_eV": 0.36, "highest_plasma_frequency_eV": 0.69, "resistivity_times_mean_free_path_along_best_axis_1e-16_ohm_m2": 178, "resistivity_times_mean_free_path_along_worst_axis_1e-16_ohm_m2": 613}, "structure": {"cell": {"a": 7.127, "b": 9.913, "c": 3.132}, "sites": [["Zn", "2a", 0, 0, 0], ["Pd", "4f", 0.25, 0.25, 0.5], ["Pt", "2b", 0.5, 0, 0], ["O", "4j", 0, 0.1492, 0.5], ["O", "8p", 0.2079, 0.3733, 0]], "relaxed_in": "r²SCAN", "starting_structure": "a calculated one from the Open Quantum Materials Database"}, "ground_state": {"method": "r²SCAN", "program": "dft", "energy_above_hull_meV_per_atom": 37, "magnetic_order": "none"}, "notes_on_the_results": {"notes": ["The plasma frequency is 0.69 eV along c, 0.40 along b and 0.36 along a, with a root mean square of 0.51. On their own k-mesh, these sums have 0.048 states per eV and atom at the Fermi level.", "The resistivity times λ is 178 × 10⁻¹⁶ Ω m² along c, 583 along a and 613 along b, with a harmonic mean of 335.", "In this method it has few carriers, whose number rests on a slight overlap of the bands, so these figures are only rough.", "The remaining notes are on the crystal's structure and ground state.", "The ground state's bands, in r²SCAN, touch or overlap only slightly, and that functional can close a real gap."]}, "run_times": {"this_property": ["r²SCAN single point with band energies (10 atoms, 432 k-points, bands at 120 k-points): 18 s on 4 vCPUs (AMD EPYC).", "r²SCAN single point with band energies, 7 runs (10 atoms, 432 k-points): from 10 s (bands at 320 k-points) to 16 s (bands at 784 k-points) on 16 vCPUs (AMD EPYC), summing to 92 s.", "BoltzTraP2, band interpolation and Boltzmann transport, 4 runs (10 atoms, 3 bands): from 3 s (120 irreducible k-points) to 17 s (1,991 irreducible k-points) on 4 vCPUs (Intel Xeon), summing to 28 s.", "Together these used 28 vCPU-minutes."]}}